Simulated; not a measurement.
{"formula": "BaY2Ag3", "space_group": "P4/mmm", "property": "Bader charges", "method": {"name": "r²SCAN, with Bader's analysis of the density", "program": "our DFT code", "known_error": "In our tests on over 100 crystals, our DFT code's and VASP's mean charges of an element differed by 0.01 e in the median, and by about 0.3 e at most, in perchlorates, where our DFT code's match a calculation with all the electrons."}, "notes": ["Sites are numbered by element in the order of the structure's list, and are given only where an element's atoms differ by 0.05 e or more.", "A Bader charge is not an oxidation state: in a salt it's usually smaller, and in an alloy it also counts how the atoms share the space.", "Our own script averages the atoms' charges, and gives any maximum of the density on a bond between two like atoms of a non-metal or metalloid to those atoms.", "Electrons between the atoms, as in an electride, count as an atom's unless the density has a maximum there."], "values": {"mean_charges_e": {"Ba": 1.06, "Y": 1.6, "Ag": -1.42}, "charges_of_unlike_sites_e": {"Ag1": -1.5, "Ag2": -1.38}, "mean_basin_volumes_Å3": {"Ba": 29.2, "Y": 17.4, "Ag": 31.9}}, "structure": {"cell": {"a": 3.749, "c": 11.361}, "sites": [["Ba", "1a", 0, 0, 0], ["Y", "2g", 0, 0, 0.3447], ["Ag", "1d", 0.5, 0.5, 0.5], ["Ag", "2h", 0.5, 0.5, 0.2112]], "relaxed_in": "r²SCAN", "starting_structure": "a calculated one from the Alexandria database"}, "ground_state": {"method": "r²SCAN", "program": "our DFT code", "energy_above_hull_meV_per_atom": 37, "magnetic_order": "none"}, "run_times": {"this_property": ["Our DFT code, r²SCAN single point with Bader charges (6 atoms, 588 k-points): 15 s on 4 vCPUs (AMD EPYC)."]}}